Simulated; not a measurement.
{"formula": "KAlF4", "space_group": "P4/mbm", "property": "relaxed structure and formation energy", "method": {"name": "r²SCAN", "program": "dft", "known_error": "On oxides and halides in our tests, it missed measured formation enthalpies by 0.07 eV per atom and volumes by 1% on average. Its competing phases and elements may have used any of our builds. Put on one zero, their energies agreed within 0.13 meV per atom in nine of ten, but about one magnetic run in fifty ended in another state."}, "notes": ["The hull is built from a list of measured and predicted phases of these elements, in the same method. Most of those were relaxed by a learned potential and then loosely by DFT, which in a few left the potential's cell as it was.", "A label such as F1 counts that element's sites, in the structure's order.", "The formation energy is relative to bcc K, fcc Al and F₂ molecules.", "The gap of a halide in r²SCAN is typically 25 to 35% too narrow, by our tests."], "caution": "Some of these results are doubtful; see the notes after them.", "values": {"formation_energy_eV_per_atom": -3.648, "energy_above_hull_meV_per_atom": 0, "cohesive_energy_eV_per_atom": 4.97, "band_gap_eV": 8.18, "gap_is_direct": false, "least_direct_gap_eV": 8.21, "density_g_per_cm3": 3.03, "volume_Å3_per_atom": 12.97, "magnetic_order": "none", "dimensions_of_bonding": 3, "is_polar": false, "nearest_neighbours_Å": {"Al–F": 1.77, "K–F": 2.84}, "neighbours": {"K": "12 F (8 at 2.84 and 4 at 3.38 Å) [4 more F at 3.77 Å]", "Al": "6 F (2 at 1.77 and 4 at 1.82 Å) [AlF₆ octahedron]", "F1": "1 Al at 1.77 Å and 4 K at 2.84 Å", "F2": "2 Al at 1.82 Å (155° apart) and 2 K at 3.38 Å"}, "shortest_distances_of_other_pairs_Å": {"K–K": 3.55, "Al–Al": 3.55, "K–Al": 3.98}, "lowest_mixture_of_other_formulas": [{"formula": "K2AlF5", "space_group": "Pnma", "share_of_atoms": 0.667, "formation_energy_eV_per_atom": -3.531, "structure_is_by_analogy": true}, {"formula": "AlF3", "space_group": "R-3c", "share_of_atoms": 0.333, "formation_energy_eV_per_atom": -3.87, "structure_is_from": "the Materials Project"}], "energy_above_that_mixture_meV_per_atom": -4}, "measured": ["Measured at an unlisted temperature: a = 5.043 Å and c = 6.157 Å (Gibaud et al., Journal of Physics C Solid State Physics, 1986; COD 1000127). The relaxed volume is 0.6% smaller. In the measured cell, the relaxed fractional coordinates put every atom within 0.09 Å of its measured place.", "Measured: volume 13.04 Å³/atom (diffraction).", "Measured: volume 13.05 Å³/atom (diffraction)."], "structure": {"cell": {"a": 5.023, "c": 6.17}, "sites": [["K", "2c", 0, 0.5, 0.5], ["Al", "2a", 0, 0, 0], ["F", "4e", 0, 0, 0.2866], ["F", "4g", 0.1942, 0.6942, 0]], "relaxed_in": "r²SCAN", "before_relaxation": {"source": "a measured one from the Crystallography Open Database", "space_group": "P4/mbm", "cell": {"a": 5.043, "c": 6.157}, "sites": [["K", "2c", 0, 0.5, 0.5], ["Al", "2a", 0, 0, 0], ["F", "4e", 0, 0, 0.2859], ["F", "4g", 0.206, 0.706, 0]]}}, "notes_on_the_results": {"notes": ["A learned potential took the relaxation's first steps, and DFT finished it. Its relaxation looked for no distortion of lower symmetry, except any that an order of spins or orbitals brings. A separate calculation of its harmonic phonons, in the same method, gave an imaginary mode. That may mean that the crystal would distort at 0 K. These values are for the structure as given.", "Through its 6 F, Al shares corners with 4 Al (Al–F–Al 155°). That count leaves out K.", "Another structure of this formula, a measured one (COD 1000208) in space group P2_1/m, lies 5 meV per atom below the crystal, which counts as a tie, and its volume is about 5% larger.", "The relaxed crystal is itself among the listed phases, one from the Materials Project, and the Materials Project or the COD lists a sample in its space group.", "No moments survive from a start with parallel spins.", "The band gap is indirect, from M to Γ. The least direct gap lies at Γ."]}, "run_times": {"relaxation_and_ground_state": ["r²SCAN single point, 2 runs (12 atoms): 8 s (256 k-points) and 9 s (64 k-points, spin-polarised) on 4 vCPUs (AMD EPYC).", "r²SCAN relaxation (12 atoms, 64 k-points, 5 steps): 9 s on 4 vCPUs (AMD EPYC).", "r²SCAN single point with band energies, 2 runs (12 atoms, 64 k-points): 6 s (bands at 6 k-points) and 10 s (bands at 58 k-points) on 4 vCPUs (AMD EPYC).", "Together these used 2.8 vCPU-minutes."]}}